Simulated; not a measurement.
{"what": "The passage of one W atom through monolayer 1H-MoS₂ with two S vacancies, one in each face and as close as they can be, at 6% biaxial tension.", "series": ["Metals through monolayer 1H-MoS₂ with two S vacancies, one in each face and as close as they can be, at 6% biaxial tension (the metal changes)", "W through monolayer 1H-MoS₂ with two S vacancies, one in each face and as close as they can be, under biaxial tension (the strain changes)"], "method": "Plane-wave PAW DFT in our DFT code, with a smooth cutoff about 450 eV, Gaussian smearing of 0.01 eV, a dipole correction and a search for lower electronic states at each minimum and top. Structures, and every value that names no other method, are from r²SCAN+rVV10 on Γ alone, at its own lattice constant. The values of HSE06+rVV10, rev-vdW-DF2, RPBE are single points at those structures, and not their own minima or saddles. HSE06's rVV10 has our DFT code's own fitted damping. RPBE has no dispersion. Each value under energies includes the change that r²SCAN+rVV10 gave on a Γ-centred 3×3 k-mesh. The periodic cell is neutral, with one guest, and the sheet free-standing, with no substrate, metal film or field. Energies are static, with no zero-point or thermal terms, and with collinear spin and no spin–orbit coupling.", "search": "The learned potential PET-MAD-S 1.6 proposed the structures: it dropped the atom on up to ten spots of each face (or of one, where they're alike) and put it at 16 random places in the sheet, all within 2.5 Å of the defect's middle, and relaxed 9 ways through, of which 1 had its minima relaxed in DFT. The minima and tops given here were then relaxed in r²SCAN+rVV10, with every atom free and the cell fixed, the tops by a climbing elastic band. The atom was also dropped into the widest channel in r²SCAN+rVV10 itself. The path is the lowest over all those hops, which may be joined through copies by symmetry. Hops that looked far lower than the highest weren't climbed. No path was tried on which the atom stays behind in place of one of the sheet's, so a lower route may exist.", "lab_check": "The barriers are unchecked, as we found no measured one for a metal's passage through a known opening. Against related measurements, mostly on supported sheets or bulk crystals, r²SCAN+rVV10 missed two of our marks. Taking a top under the free atom's energy plus 0.3 eV as passable, it gave 4 of 5 reported outcomes (3 of them inferred with DFT's help), but not the only one that was blocked, Au at bilayer silica. For K on graphene it gave a binding 46% (0.46 eV) stronger, and a height just over 7% lower, than those on graphite, against marks of 25% and 7%. It met our marks on 6 bond lengths in graphene's holes (1.2% off on average; 4 are EXAFS fits of N-doped carbon powders) and on adatoms' sites and magnetism (5 of 6 right, but not Co's site).", "known_errors": "The search can miss a lower path or minimum. A second one, with other random starts and twice the effort, moved 5 of 58 random cases' barriers by over 0.1 eV: one down by 0.4 eV (53%), and four up by 8 to 14%. Another learned potential led DFT to a barrier over 0.1 eV lower in 2 of 27 (by 4 to 5%), and to such a deeper minimum in 1 of 28 (by 7% of its binding). Cells about twice as large moved 10 barriers by 0.05 eV on average (1.5% of their mean, but 45% of the smallest), and their binding energies by up to 7%, though the cases that depend most on the k-mesh weren't among them. In 4 cases VASP, on the same structures, differed by up to 0.02 eV in the barrier (at most 8%) and up to 0.13 eV in the binding energy (29% of that one).", "definitions": "A minimum counts if the guest has pulled none of the sheet's atoms from its place and lies within 3.3 Å of the defect's axis, or else only where no other was found. A landing is the lowest such one that an atom dropped from that side relaxed into, which can lie within the sheet, or at which the proposed paths stopped at over 2.1 Å from the middle on that side, if the way from there has the same top. A barrier is the path's top over that landing, so it leaves out the energy to get away again afterwards. The binding energy is the free atom's and the empty sheet's, less that of the deepest minimum that counts, which needn't lie on the path. A height is over the sheet's middle plane, as that lies about the atom. The solid metal is bcc W.", "empty_sheet": {"cell": "Mo27S52", "unstrained_lattice_constant_A": 3.172, "faces_are_alike": true, "widest_straight_channel_radius_to_the_nuclei_A": 1.88, "cell_moment_muB": {"r²SCAN+rVV10": 0.0, "HSE06+rVV10": 0.0, "rev-vdW-DF2": 0.0, "RPBE": 0.0}, "highest_filled_and_lowest_empty_level_from_the_upper_vacuum_eV": {"r²SCAN+rVV10": [-5.77, -5.45], "HSE06+rVV10": [-6.1, -5.48]}, "about": "This is the lowest form that was found from starts near the plain cut. One whose atoms have hopped to other sites could be lower.", "largest_move_as_the_opening_relaxed_A": 0.12}, "free_atom_moment_muB": {"r²SCAN+rVV10": 6.0, "HSE06+rVV10": 6.0, "rev-vdW-DF2": 6.0, "RPBE": 6.0}, "energies": {"barrier_from_above_eV": {"r²SCAN+rVV10": 1.23, "HSE06+rVV10": 1.26, "rev-vdW-DF2": 1.05, "RPBE": 1.33}, "binding_energy_eV": {"r²SCAN+rVV10": 7.13, "HSE06+rVV10": 7.61, "rev-vdW-DF2": 7.35, "RPBE": 6.09}, "top_over_the_free_atom_eV": {"r²SCAN+rVV10": -5.9, "HSE06+rVV10": -6.35, "rev-vdW-DF2": -6.3, "RPBE": -4.76}, "deepest_minimum_over_the_solid_metal_eV": {"r²SCAN+rVV10": 1.23}, "top_over_the_solid_metal_eV": {"r²SCAN+rVV10": 2.46}}, "agreement": {"barrier_from_above": "The 4 functionals span 0.28 eV (23% of r²SCAN+rVV10's value), and agree on the sign.", "binding_energy": "The 4 functionals span 1.52 eV (21% of r²SCAN+rVV10's value), and agree on the sign.", "top_over_the_free_atom": "The 4 functionals span 1.59 eV (27% of r²SCAN+rVV10's value), and agree on the sign."}, "rates": {"about": "log₁₀ of the passages a second of an atom at the upper landing, by Arrhenius's law with an assumed, and not calculated, attempt frequency of 10¹³ per second. It leaves out getting away on the far side, and the atom's leaving by easier ways.", "at_100_C": {"r²SCAN+rVV10": -3.6, "HSE06+rVV10": -4.0, "rev-vdW-DF2": -1.2, "RPBE": -5.0, "spread_in_decades": 3.8}, "at_400_C": {"r²SCAN+rVV10": 3.8, "HSE06+rVV10": 3.6, "rev-vdW-DF2": 5.1, "RPBE": 3.0, "spread_in_decades": 2.1}}, "landing_from_above": {"height_A": 1.27, "nearest_neighbours_A": {"Mo": [2.47, 2.47, 2.47]}, "guest_hirshfeld_moment_muB": 0.33, "guest_bader_charge_e": 0.14, "largest_move_of_a_sheet_atom_A": 0.28, "cell_moment_muB": {"r²SCAN+rVV10": 2.0, "HSE06+rVV10": 2.0, "rev-vdW-DF2": 2.0, "RPBE": 2.0}, "highest_filled_and_lowest_empty_level_from_the_upper_vacuum_eV": {"r²SCAN+rVV10": [-5.52, -5.24], "HSE06+rVV10": [-5.8, -5.26]}}, "top_of_the_path": {"height_A": 0.0, "nearest_neighbours_A": {"Mo": [2.38, 2.38, 2.38]}, "guest_hirshfeld_moment_muB": 0.15, "guest_bader_charge_e": 0.17, "largest_move_of_a_sheet_atom_A": 0.54, "cell_moment_muB": {"r²SCAN+rVV10": 2.0, "HSE06+rVV10": 2.0, "rev-vdW-DF2": 2.0, "RPBE": 2.0}, "highest_filled_and_lowest_empty_level_from_the_upper_vacuum_eV": {"r²SCAN+rVV10": [-5.83, -5.56], "HSE06+rVV10": [-6.12, -5.53]}, "energy_of_bending_the_sheet_alone_eV": 0.59}, "path": {"about": "From above to below, in r²SCAN+rVV10, without the finer mesh. Energies count from the landing from above, and the images' include the smearing's entropy.", "steps": [{"minimum_eV": 0.0, "height_A": 1.27, "nearest_neighbours_A": {"Mo": [2.47, 2.47, 2.47]}}, {"hop": "climbed", "top_eV": 1.14, "images_height_A": [1.27, 0.81, 0.0, -0.78, -1.27], "images_eV": [0.0, 0.58, 1.14, 0.62, 0.0], "images_cell_moment_muB": [2.0, 2.0, 2.0, 2.0, 2.0]}, {"minimum_eV": 0.0, "height_A": -1.27, "nearest_neighbours_A": {"Mo": [2.47, 2.47, 2.47]}}], "crosses_this_far_from_the_axis_A": 0.0}, "structures": {"about": "Cartesian positions in Å, from r²SCAN+rVV10, of the guest and of 24 of the sheet's atoms about its way.", "cell": [[15.132, 8.737, 0.0], [-15.132, 8.737, 0.0], [0.0, 0.0, 17.0]], "empty": ["Mo 3.30 -1.90 0.00", "Mo 1.60 0.91 0.00", "S 3.27 0.02 1.50", "S 3.27 0.02 -1.50", "Mo 5.02 0.98 0.00", "Mo -1.61 0.93 0.00", "Mo -3.36 3.86 0.00", "S -1.65 2.82 1.50", "S -1.65 2.82 -1.50", "Mo 0.00 3.81 0.00", "S 1.65 2.81 1.50", "S 1.65 2.81 -1.50", "Mo 3.35 3.85 0.00", "Mo -1.66 -4.83 0.00", "Mo -3.30 -1.90 0.00", "S -1.61 -2.84 1.50", "S -1.61 -2.84 -1.50", "Mo 1.66 -4.83 0.00", "Mo 0.01 -1.84 0.00", "S 1.62 -2.84 1.50", "S 1.62 -2.84 -1.50", "Mo -5.02 0.98 0.00", "S -3.27 0.02 1.50", "S -3.27 0.02 -1.50"], "landing_from_above": ["W 0.00 0.00 1.27", "Mo 3.41 -1.97 0.00", "Mo 1.83 1.06 0.00", "S 3.41 -0.02 1.51", "S 3.41 -0.04 -1.53", "Mo 5.08 0.97 -0.01", "Mo -1.84 1.06 0.00", "Mo -3.38 3.92 -0.01", "S -1.69 2.96 1.51", "S -1.67 2.98 -1.53", "Mo 0.00 3.94 0.00", "S 1.69 2.96 1.51", "S 1.67 2.98 -1.53", "Mo 3.38 3.92 -0.01", "Mo -1.71 -4.89 -0.01", "Mo -3.41 -1.97 0.00", "S -1.72 -2.94 1.51", "S -1.74 -2.94 -1.52", "Mo 1.71 -4.89 -0.01", "Mo 0.00 -2.12 0.00", "S 1.72 -2.94 1.51", "S 1.74 -2.94 -1.52", "Mo -5.08 0.97 -0.01", "S -3.41 -0.02 1.51", "S -3.41 -0.04 -1.53"], "top_of_the_path": ["W 0.00 0.00 0.00", "Mo 3.40 -1.96 0.00", "Mo 2.06 1.19 0.00", "S 3.49 -0.02 1.53", "S 3.49 -0.02 -1.53", "Mo 5.16 0.94 0.00", "Mo -2.06 1.19 0.00", "Mo -3.40 4.00 0.00", "S -1.73 3.03 1.53", "S -1.73 3.03 -1.53", "Mo 0.00 3.92 0.00", "S 1.73 3.03 1.53", "S 1.73 3.03 -1.53", "Mo 3.40 4.00 0.00", "Mo -1.76 -4.94 0.00", "Mo -3.40 -1.96 0.00", "S -1.76 -3.01 1.53", "S -1.76 -3.01 -1.53", "Mo 1.76 -4.94 0.00", "Mo 0.00 -2.38 0.00", "S 1.76 -3.01 1.53", "S 1.76 -3.01 -1.53", "Mo -5.16 0.94 0.00", "S -3.49 -0.02 1.53", "S -3.49 -0.02 -1.53"]}, "run_times": ["relaxation with r²SCAN+rVV10 in our DFT code (3 atoms): 6 s on 8 vCPUs (AMD EPYC).", "starting structures, relaxed by the learned potential PET-MAD-S 1.6 (79 atoms): 60 s on 4 vCPUs (AMD EPYC).", "r²SCAN+rVV10 relaxations in our DFT code, with searches for lower electronic states, 18 runs (79 to 80 atoms): 336 to 1,759 s each on 16 vCPUs (AMD EPYC).", "a search for resting places and paths, by the learned potential PET-MAD-S 1.6 (80 atoms): 646 s on 8 vCPUs (Intel Xeon).", "r²SCAN+rVV10 climbing elastic band in our DFT code, with a search for lower electronic states at its top (80 atoms): 1,156 s on 16 vCPUs (AMD EPYC).", "single points in our DFT code, with searches for lower electronic states, by r²SCAN+rVV10, rev-vdW-DF2, RPBE, 4 runs (1 to 80 atoms): 36 to 1,720 s each on 16 vCPUs (AMD EPYC).", "HSE06+rVV10 single point in our DFT code, started from r²SCAN+rVV10's, with searches for lower electronic states, 4 runs (1 to 80 atoms): 16 to 115 s each on one H200.", "single points in our DFT code, with searches for lower electronic states, by r²SCAN+rVV10 (79 atoms): 136 s on 16 vCPUs (AMD EPYC).", "r²SCAN+rVV10 relaxation of the solid metal in our DFT code (1 atoms): 9 s on 8 vCPUs (AMD EPYC)."]}